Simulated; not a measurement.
{"formula": "C7H7LiO4", "space_group": "P2_1/c", "property": "point defect", "of": {"defect": "S on O's site", "site": ["O", "4e", 0.2353, 0.0538, 0.2519]}, "method": {"name": "HSE06 supercell at one k-point, with the atoms held where r²SCAN+rVV10 left them after a search in PBEsol, and corrected for its size", "program": "VASP 6.6.1, with our DFT code for the band gap and the permittivities, and pydefect 0.10.1 for the correction"}, "notes": ["Charges from +2 to −2 were calculated, in a supercell of 152 atoms whose images lie 9.3 Å apart. There, at one mean-value k-point, away from Γ, VASP relaxed 19 defect structures with PBEsol, and then, with r²SCAN+rVV10, the best at each charge that the defect held. A relaxation stops, often at its first step in the second functional, once it is predicted to gain under 4 meV more in the first or 8 meV in the second, and that gain is counted. One that runs out of steps may have up to 50 meV left. The size correction (after Kumagai and Oba) uses a static permittivity of 3.3 to 4.3 by axis. Of three sites it is on the one that is lowest at a charge of 0, by 0.54 and 0.85 eV in PBEsol. Its other charges were started only there, and on another site its levels may differ. Of the four sites that O has, only three were calculated.", "An electron that might trap itself beside it wasn't sought. Only the nearest neighbours are listed, so longer bonds may be left out.", "The remaining notes are on the crystal's structure and ground state.", "The gap in r²SCAN+rVV10 is typically 20 to 30% too narrow, by our tests."], "caution": "Some of these results are doubtful; see the notes after them.", "structure": {"cell": {"a": 12.871, "b": 4.673, "c": 12.708, "beta": 109.86}, "sites": [["Li", "4e", 0.0037, 0.0501, 0.3523], ["H", "4e", 0.0959, -0.0215, 0.8491], ["H", "4e", 0.142, 0.2192, 0.7897], ["H", "4e", 0.1816, 0.6048, 0.7142], ["H", "4e", 0.2864, 0.5833, 0.4201], ["H", "4e", 0.3888, 0.0628, 0.7808], ["H", "4e", 0.4401, 0.2303, 0.4696], ["H", "4e", 0.488, -0.034, 0.6497], ["C", "4e", 0.1549, 0.7183, 0.5386], ["C", "4e", 0.2509, 0.5212, 0.5711], ["C", "4e", 0.2837, 0.118, 0.1757], ["C", "4e", 0.309, 0.0347, 0.9982], ["C", "4e", 0.3673, 0.177, 0.7019], ["C", "4e", 0.3949, 0.2298, 0.0261], ["C", "4e", 0.4224, 0.1235, 0.6274], ["O", "4e", 0.0737, 0.1379, 0.7946], ["O", "4e", 0.1136, 0.7035, 0.938], ["O", "4e", 0.1165, 0.7061, 0.1145], ["O", "4e", 0.2353, 0.0538, 0.2519]], "relaxed_in": "r²SCAN+rVV10", "starting_structure": "a measured one from the Crystallography Open Database"}, "values": {"host_band_gap_eV": 4.26, "stable_charges": [0], "further_charges_may_be_stable": true, "transition_levels": []}, "ground_state": {"method": "r²SCAN+rVV10", "program": "our DFT code", "energy_above_hull_meV_per_atom": 133, "magnetic_order": "none"}, "notes_on_the_results": {"notes": ["VASP then ran HSE06 on three of the defect's structures and on the perfect cell, with the atoms held. Those are the states that were stable in r²SCAN or might become so, and the hybrid hasn't tested any other charge. The valence-band top is the perfect cell's highest level, moved by r²SCAN's step from its k-point to the true top, and the gap of 4.3 eV is HSE06's by our DFT code.", "The study in r²SCAN has these doubts. At a charge of −1, but for the move of the conduction-band bottom to HSE06's, electrons are bound hardly more deeply than in the perfect crystal, if at all, and may lie on the host. So that charge isn't counted. Whether a charge more negative than 0 is stable isn't known, since that turns on an energy that this method can't give. The hybrid ran only on its structures, so a level beside a charge of −1 isn't settled here either.", "A charge of +1 isn't counted, since its last carriers may belong to the host, and stay near the defect only in so small a cell. But it may be a real state of the defect.", "As the Fermi level rises through the gap, the defect's charge seems to go from +1 to 0. (+1/0) isn't settled, and came out 0.14 eV above the valence-band top and 4.12 eV below the conduction-band bottom. No negative state was found to be stable in the gap (though the crossing (0/−1) lies only 0.06 eV inside the conduction band).", "Counting from the valence-band top, the study from r²SCAN+rVV10's energies, in the same gap, has (0/−1) at 4.05 eV. Not all of that study's levels are settled.", "At a charge of 0, it has 1 H at 1.46 Å and 1 C at 1.76 Å, where O had 1 H at 1.01 Å and 1 C at 1.35 Å, and lies 0.5 Å off the site. At a charge of +1, with one unpaired electron and 44% of the atoms' spin on one S, it has 1 C at 1.71 Å and 1 H at 1.81 Å, where O had 1 H at 1.01 Å and 1 C at 1.35 Å, and lies 0.4 Å off the site, and one H atom has moved 0.7 Å away from the defect's site.", "At a charge of −1, HSE06 leaves a force of 1.2 eV/Å, net of any in the perfect cell, on an atom of a localised state that misses being stable by 0.06 eV, so that state might gain up to some tenths of an eV by relaxing.", "HSE06 often makes so wide a gap too narrow, by a few tenths of an eV or, in the widest, by over 2 eV, so levels may lie further from one edge or both than is given, and one just inside the true gap may be missed."], "on_the_method": {"known_error": "This sort of defect wasn't checked systematically, but donors' levels deeper than 0.1 eV were 0.3 eV from measured ones on average, and anion vacancies' 0.5 eV."}}, "run_times": {"this_property": ["Our DFT code, r²SCAN single point, 2 runs (76 atoms): 10 s (16 k-points) and 19 s (60 k-points) on 16 vCPUs (AMD EPYC).", "Our DFT code, r²SCAN single point with band energies, 3 runs (76 atoms): from 11 s (16 k-points, bands at 5 k-points) to 23 s (16 k-points, bands at 55 k-points) on 16 vCPUs (AMD EPYC), summing to 52 s.", "Our DFT code, HSE06 single point (76 atoms, 12 k-points): 2.0 min on 32 vCPUs (AMD EPYC).", "Our DFT code, r²SCAN DFPT Γ-point phonons, permittivity and Born charges with their ground state (76 atoms, 16 k-points, further k-points of its own for the field's response): 4.2 min on 16 vCPUs (AMD EPYC).", "pydefect, finite-size charge corrections, 19 runs: 2 to 11 s each on 4 vCPUs, summing to 74 s.", "Its runs, timed or not, include those on the perfect crystal, and the semilocal search for the defect's structures."]}}